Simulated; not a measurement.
{"film": "amorphous In–Ga–Zn oxide (In:Ga:Zn = 3:2:1)", "defect": "one H in an oxygen vacancy", "series": "Single H atoms in oxygen vacancies in amorphous In–Ga–Zn oxide (In:Ga:Zn = 3:2:1), from site to site", "method": "Plane-wave PAW DFT in our DFT code, at the one k-point (¼, ¼, ¼) and at the film's own fixed lattice. r²SCAN found the structures, with the middle of a smooth cutoff at 330 eV in the searches and then at 540 eV. HSE06, DD-PBE0 and HISS are single points at those structures, at 510 eV. DD-PBE0 has 1/ε∞ = 0.267 of exact exchange, by the film's calculated ε∞, and HISS is a double range-separated hybrid. An even number of electrons was relaxed without spin, and then tested for a lower magnetic state in r²SCAN, but in the hybrids only at saddles with a narrow gap. \"HSE06, relaxed\" is no single point, but has each structure converged again in HSE06. At each charge DFT relaxed starting structures about the site, and for a full shell that stayed there a learned potential proposed more. The lowest form at the site was taken, which needn't be the lowest in the cell. Where hops were searched, it then settled, step by step, into any lower minimum that it reaches with its electrons kept, either over less than 0.2 eV or, if that minimum is no hop away, by a way no higher than its lowest hop. Values are for the settled form unless they say otherwise. Only forms with the H on metal were searched, and a hydroxyl beside trapped electrons may lie lower. Further electrons count as the defect's if a metal within 4.2 Å of the H has a good share of them, so their trap may be a new bond beside it. Some starts at −1 moved metals or an O by 1 to 3 Å to make room for one, and how fast such a form arises is unknown. The learned potential followed up only the first round of those starts, and only where that gave a new or lower form. A formation energy has the Fermi level at the conduction edge, counts O from ½O₂ and H from ½H₂ at rest, and has Kumagai and Oba's correction for a charge's images. A level (q/q′) is the Fermi level at which those charges tie. Levels are counted from the same method's conduction edge in the perfect cell, with its atoms at rest, so a negative one is in the gap and a positive one in the band. That edge is at Γ, from a 2×2×2 mesh. Electrons that spread over more than a quarter of the atoms are the band's, and give no value. Atoms' shares and charges, lengths and harmonic wavenumbers are r²SCAN's. A free energy adds the ideal gas and three modes for each atom that comes or goes, and no other change in the film's vibrations or edges. To see whether the glass itself had relaxed, each full shell's form was undone, with any missing O put back in the best of up to 25 holes. A form one hop away wasn't, and may include such a gain. It's the end of one of the lowest few hops, and others may end lower. In, Ga and Zn count as bonded to O within 2.65, 2.35 and 2.5 Å, and to H within 2.45, 2.2 and 2.25. A bond to O is broken or made if it passes that by 0.15 Å on both sides. Coordinates are in Å from the O, the vacant site, the H or the middle of two H.", "film's_making": "The film is modelled by 8 cubic, periodic and stoichiometric cells of 174 atoms, with no surface and no hydrogen of their own. A learned potential cooled each from a melt, at 10 K/ps from 1,900 to 700 K, at no pressure. r²SCAN relaxed the cells to zero pressure, though a cube keeps a shear stress of about 1 GPa, and aged them: it put a vacancy (neutral, and +2) or a proton at each O, or a hydride beside each metal atom, relaxed, undid that and relaxed again, and kept any form that was over 0.04 eV lower with no O–O or metal–metal bond. A wider search can still find lower ones. A sputtered or ALD film isn't made so, and its structure may differ.", "known_errors": "At 34 sites r²SCAN's search was repeated with twice the effort and another seed. Of their 60 forms, 49 kept their energy within 0.05 eV. Seven came out lower, by up to 0.4 eV (about 30% of r²SCAN's gap), and four higher, by up to 0.75. Forms in five compositions were relaxed again in cells eight times as large, in r²SCAN at the lower cutoff and with no new search. Some bare vacancies then gave their electrons to the band, and fell by 0.4 to 1.5 eV (30% of r²SCAN's gap or more), so the small cell can hold forms that a film wouldn't. They were all three neutral ones whose filled level lay within 0.3 eV of the conduction edge, three of 13 from there to 0.7, and seven of nine at +1 within 0.6, but none of 13 deeper forms. With electrons kept at the defect, 39 levels moved by 0.05 eV (root mean square; 4% of that gap), and 81 formation energies by 0.06, but 20 others, in which more than five atoms move over 0.5 Å, by 0.18 (15%). At the same structures, 16 r²SCAN levels differed in VASP by 0.04 eV, and 40 formation energies by 0.07 (root mean squares; 3 and 5% of the gap). From each method's conduction edge, 29 levels lay on average 0.57 eV higher in r²SCAN than in the RPA with G₀W₀'s edge, and 0.40 higher in HSE06 (19 and 14% of G₀W₀'s gap). DD-PBE0's and HISS's differed from the RPA's by 2 and 5% of it (root mean squares), though their gaps are 17% wider. Those tests were made before starts that rearrange the film were added at −1. With about twice the starts, that form's energy then stayed within 0.05 eV at 11 of 16 sites, fell at two, by up to 0.7 eV (about half of r²SCAN's gap), and rose at three, by up to 0.5. In cells eight times as large, 20 forms with two electrons trapped beside one H were relaxed again too. Five of the nine whose filled level lay over r²SCAN's conduction edge or within 0.3 eV of it gave them to the band, but none of 11 deeper ones. With their electrons kept, their levels moved by 0.05 eV (root mean square; 3% of r²SCAN's gap). ", "lab_check": "We found no measured thermodynamic level or formation energy of this defect in an amorphous film, so those and their trends with composition are unchecked. In crystalline ZnO, r²SCAN makes H on an O site a shallow donor, as is observed. Five of hydrogen's harmonic wavenumbers in crystalline ZnO and In₂O₃ were 5.3% from measured ones in r²SCAN (root mean square, with the stretches' anharmonicity taken out), which just misses our bar of 5%. This defect's two were 8% low and 5% high. HSE06's gap of amorphous InGaZnO₄ is 21% under measured ones, and DD-PBE0's and HISS's are 8 to 9% over.", "cell": {"atoms": "In36 Ga24 Zn12 O102", "side_Å": 13.03, "film's_density_g/cm³": 6.15}, "site": "cell 4, site 78 (InGa2Zn), an O that was chosen at random, apart from its cell's others", "that_O_in_the_perfect_film": {"its_metals_(and_how_many_O_each_has)": "Ga at 1.88 Å (5 O), Zn at 1.98 Å (4 O), In at 2.12 Å (6 O), Ga at 2.22 Å (5 O)", "Bader_charge_e": -1.31, "electron's_potential_energy_over_the_mean_at_O_eV": 0.03, "atoms_within_3.5_Å_xyz": "O 0.00 0.00 0.00; Ga 1.42 0.75 0.99; Zn -0.82 -0.84 1.60; In 0.55 -0.55 -1.98; Ga -0.74 1.96 -0.72; O 0.30 2.45 0.73; O 0.50 0.55 2.60; O 0.66 1.56 -2.11; O -2.42 1.24 -0.56; O 2.38 -1.05 1.01; O -1.44 -1.41 -2.14; O 0.93 -2.59 -1.15; Ga 1.39 -2.61 0.66; O 0.01 -2.57 1.84; O 2.99 1.48 0.31; Zn -2.79 -0.08 -1.89; O 2.68 -0.54 -2.10"}, "cell's_gap_eV": {"r²SCAN": 1.33, "HSE06": 2.38, "DD-PBE0": 3.24, "HISS": 3.36, "HSE06, relaxed": 2.49}, "calculated_static_permittivity_in_the_correction": 14.0, "charges": [{"charge": "+1", "starting_structures": "28", "hydrogen_is": "H on metal", "hydrogen": [{"nearest_O_Å": 2.526, "its_metals": "Ga at 1.63 Å (4 O), In at 1.96 Å (5 O)", "Bader_charge_e": -0.46}], "from_the_chosen_site_Å": 0.43, "film's_change": {"furthest_move": "Zn by 1.25 Å", "move_over_0.5_Å": "1 Zn and 3 O", "bonds_broken": "2 In–O and 1 Zn–O", "bonds_made": "2 In–O, 2 Ga–O and 1 Zn–O"}, "atoms_within_3.5_Å_xyz": "H 0.00 0.00 0.00; Ga 1.08 0.76 0.95; In 0.21 -0.16 -1.95; O -0.03 2.35 0.94; O 2.20 -1.01 0.88; O 0.58 -2.29 -1.18; O 0.27 1.95 -1.93; O 0.64 0.24 2.69; Ga 1.11 -2.50 0.59; O -1.74 -1.00 -2.02; Zn -0.78 -1.06 2.68; Ga -1.11 2.73 -0.64; O -2.60 1.65 -0.48; O 2.64 1.64 0.39; O 2.33 -0.20 -2.09; O -0.21 -2.65 1.85; Ga -1.13 -2.72 -1.74", "H's_wavenumbers_cm⁻¹": [1739, 942, 838], "formation_energy_eV": {"r²SCAN": 2.72, "HSE06": 2.86, "DD-PBE0": 3.25, "HISS": 3.6, "HSE06, relaxed": 2.94}, "of_which_the_images'_correction_in_r²SCAN_eV": 0.09, "to_add_for_a_free_energy_eV": {"for its H, against 0.05 bar of H₂": {"100 °C": 0.34}, "note": "Those two gases can't be in equilibrium together. In H₂, water sets a far lower potential for O, which wasn't calculated."}}, {"charge": "0", "starting_structures": "7, of which 7 gave electrons to the conduction band", "no_form": "r²SCAN found none here, and the hybrids weren't tried."}, {"charge": "−1", "starting_structures": "82, of which 64 gave electrons to the conduction band and 1 trapped their charge elsewhere in the film", "hydrogen_is": "H on metal", "hydrogen": [{"nearest_O_Å": 2.397, "its_metals": "Ga at 1.57 Å (4 O), In at 2.27 Å (4 O)", "Bader_charge_e": -0.46}], "trapped_electrons": {"of_the_highest_filled_level": "In with 3 O has 27% (and gains 0.84 e), In with 4 O has 10% (and gains 0.31 e)", "closest_of_those_metals": "In–In at 2.97 Å, against 3.63 in the perfect film"}, "from_the_chosen_site_Å": 0.51, "film's_change": {"furthest_move": "O by 1.62 Å", "move_over_0.5_Å": "12 O, 1 Zn, 3 In and 2 Ga", "bonds_broken": "6 In–O, 1 Ga–O and 1 Zn–O", "bonds_made": "5 In–O, 1 Ga–O and 2 Zn–O"}, "atoms_within_3.5_Å_xyz": "H 0.00 0.00 0.00; Ga 0.91 0.78 1.01; In 0.67 -0.11 -2.16; O 0.25 -2.08 -1.17; O -1.15 0.83 -2.08; O -0.34 2.33 0.92; O 2.13 -1.12 0.90; Ga -1.42 2.07 -0.62; Ga 0.85 -2.44 0.58; O 0.54 0.15 2.72; O 2.52 1.62 0.59; Zn -0.92 -1.12 2.84; O -0.32 -2.67 1.96; O -3.08 1.39 -0.35; O 2.63 -0.77 -2.03; Ga -1.37 -2.67 -1.78", "H's_wavenumbers_cm⁻¹": [1905, 895, 652], "trapped_electrons'_Kohn–Sham_level_eV": {"r²SCAN": -0.19, "HSE06": -0.77, "DD-PBE0": -1.55, "HISS": -1.29, "HSE06, relaxed": -0.85}, "formation_energy_eV": {"r²SCAN": 4.88, "HSE06": 4.39, "DD-PBE0": 4.03, "HISS": 4.13, "HSE06, relaxed": 4.36}, "of_which_the_images'_correction_in_r²SCAN_eV": 0.1, "to_add_for_a_free_energy_eV": {"note": "Those two gases can't be in equilibrium together. In H₂, water sets a far lower potential for O, which wasn't calculated."}}], "level_(+1/−1)_from_the_conduction_edge_eV": {"r²SCAN": 1.08, "HSE06": 0.77, "DD-PBE0": 0.39, "HISS": 0.27, "HSE06, relaxed": 0.71}, "stable_charge_at_the_conduction_edge,_before_any_hop": {"r²SCAN": "+1", "HSE06": "+1", "DD-PBE0": "+1", "HISS": "+1", "HSE06, relaxed": "+1"}, "those_methods_agree_on_it": true, "formation_energy_of_this_site's_vacancy_with_no_H,_before_any_settling_elsewhere,_by_charge_eV": {"+2": {"r²SCAN": 2.75, "HSE06": 3.01, "DD-PBE0": 3.79, "HISS": 4.17, "HSE06, relaxed": 3.1}, "0": {"r²SCAN": 3.66, "HSE06": 3.58, "DD-PBE0": 3.64, "HISS": 4.14}}, "energy_of_filling_it_from_H₂,_for_each_H,_with_electrons_at_the_conduction_edge_eV": {"from charge 0 to +1": {"r²SCAN": -0.94, "HSE06": -0.73, "DD-PBE0": -0.39, "HISS": -0.55}, "from charge +2 to +1": {"r²SCAN": -0.03, "HSE06": -0.15, "DD-PBE0": -0.54, "HISS": -0.58, "HSE06, relaxed": -0.16}}, "notes": ["At charge −1, in r²SCAN, the highest filled level lies over the conduction edge or within 0.3 eV of it, so in a larger cell the band may take its electrons.", "At charge −1, the film doesn't go back once the defect is undone, but in r²SCAN stays 0.17 eV over where it began."], "note_on_the_runs": "A run of rough relaxations has up to four, with the time of all and the steps of the longest.", "run_times": ["rough r²SCAN relaxations of a search, in our DFT code, 13 runs (174 atoms): 97 to 608 s each on 8 vCPUs (AMD EPYC).", "relaxations with a learned potential, and not DFT, 2 runs (174 atoms): 9 s each on one shared H100.", "rough r²SCAN relaxations of a search, in our DFT code, 39 runs (174 atoms): 128 to 1,754 s each on 4 vCPUs (AMD EPYC, Intel Xeon).", "r²SCAN relaxation and single point, in our DFT code, 4 runs (174 atoms): 174 to 473 s each on 8 vCPUs (AMD EPYC, Intel Xeon).", "single points in HSE06, DD-PBE0, HISS, with the search for lower states, in our DFT code, 2 runs (174 atoms): 42 to 44 s each on one H100.", "HSE06 relaxation and single point, in our DFT code (174 atoms): 464 s on 16 vCPUs (AMD EPYC).", "r²SCAN force constants by finite differences, in our DFT code, 3 runs (174 atoms): 167 to 273 s each on 8 vCPUs (AMD EPYC).", "HSE06 relaxation and single point, in our DFT code (174 atoms): 30 s on one H100.", "the molecule O₂ in each method, in our DFT code (2 atoms): 291 s on 8 vCPUs (AMD EPYC).", "the molecule H₂ in each method, in our DFT code (2 atoms): 179 s on 8 vCPUs (AMD EPYC).", "rough r²SCAN relaxations of a search, in our DFT code (174 atoms): 7 s on one H200.", "r²SCAN relaxation and single point, in our DFT code (174 atoms): 12 s on one H200.", "single points in HSE06, DD-PBE0, HISS, with the search for lower states, in our DFT code (174 atoms): 38 s on one H200.", "HSE06 relaxation and single point, in our DFT code (174 atoms): 21 s on one H200.", "single points in r²SCAN, HSE06, DD-PBE0, HISS, with the search for lower states, in our DFT code (174 atoms): 120 s on one H200.", "single points in HSE06, with the search for lower states, in our DFT code (174 atoms): 36 s on one H200."]}